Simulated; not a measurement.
{"formula": "HgZnSe2", "space_group": "Pna2_1", "property": "point defect", "of": {"defect": "Li on Hg's site"}, "method": {"name": "r²SCAN+rVV10 supercell at one k-point, searched from several starting structures in PBEsol, corrected for its size, and set against HSE06's band edges", "program": "VASP 6.6.1, with our DFT code for the band edges and the permittivity, and pydefect 0.10.1 for the correction", "known_error": "Twenty-four acceptors' levels were 0.26 eV from measured ones on average, and mostly too deep; formation energies were 0.5 eV off for Schottky and Frenkel pairs, nearly all in halides, and a like calculation of neutral oxygen vacancies was 0.8 eV off."}, "notes": ["Charges from +1 to −1 were calculated, in a supercell of 48 atoms whose images lie 9.9 Å apart. There, at one mean-value k-point, away from Γ, VASP relaxed ten defect structures with PBEsol, and then, with r²SCAN+rVV10, the best at each charge that the defect held. A relaxation stops, often at its first step in the second functional, once it is predicted to gain under 4 meV more in the first or 8 meV in the second, and that gain is counted. One that runs out of steps may have up to 50 meV left. The size correction (after Kumagai and Oba) uses a static permittivity of 13.9 to 15.2 by axis.", "Only the nearest neighbours are listed, so longer bonds may be left out.", "The remaining notes are on the crystal's structure and ground state.", "Without spin–orbit coupling, a narrow gap in r²SCAN+rVV10 of a compound of Sb, Te, Hg or Tl can be too wide as well as too narrow."], "caution": "Some of these results are doubtful; see the notes after them.", "structure": {"cell": {"a": 7.162, "b": 8.323, "c": 6.83}, "sites": [["Hg", "4a", 0.0875, 0.1241, 0], ["Zn", "4a", 0.0788, 0.6255, 0.0027], ["Se", "4a", 0.0678, 0.6113, 0.6452], ["Se", "4a", 0.0963, 0.1387, 0.6113]], "relaxed_in": "r²SCAN+rVV10", "starting_structure": "a calculated one from the Alexandria database"}, "values": {"host_band_gap_eV": 1.07, "stable_charges": [0, -1], "transition_levels": [{"charges": "0/-1", "above_valence_band_eV": 0.05, "below_conduction_band_eV": 1.02, "kind": "shallow acceptor"}], "formation_energy_with_fermi_level_at_valence_band_top_eV": {"+1": 1.04, "0": 0.67, "-1": 0.72}, "formation_energy_with_fermi_level_in_mid_gap_eV": 0.18, "growth_for_these_energies": {"favours_the_defect": "most", "chemical_potentials_from_elements_at_0_K_eV": {"Li": -2.13, "Hg": -0.51}, "in_equilibrium_with": ["the phases into which the crystal would decompose, in its place", "elemental Se", "solid HgSe from the Materials Project", "solid Li₂Se from the Materials Project"]}}, "ground_state": {"method": "r²SCAN+rVV10", "program": "our DFT code", "energy_above_hull_meV_per_atom": 20, "magnetic_order": "none"}, "notes_on_the_results": {"notes": ["Aligned by the mean electrostatic potential, HSE06's valence-band top lies 0.28 eV below r²SCAN+rVV10's, and its conduction-band bottom 0.28 eV above r²SCAN+rVV10's, whose gap is 0.51 eV with the supercell's settings. These values leave out spin–orbit coupling, which narrows the ground state's gap by 0.10 eV. Unless it is said below, a deep level stays put while those edges move, so its depth changes by that edge's shift.", "The level (0/−1) is shallow: no deeper state of its hole was found by a search that began in PBEsol, and a hydrogen-like model with a calculated band mass of 0.72 free-electron masses binds it by roughly 0.047 eV. No positive state was found to be stable in the gap (though the crossing (+1/−1) lies only 0.16 eV inside the valence band).", "At a charge of −1, it has 4 Se at 2.53 to 2.57 Å, where Hg had 4 Se at 2.66 Å.", "At a charge of +1 it or the atoms near it can rearrange, but the best such structure that was found misses being stable by 0.37 eV where it comes nearest: it has 4 Se at 2.41 to 2.54 Å, where Hg had 4 Se at 2.66 Å, and lies 0.5 Å off the site, and one Se atom has moved 1.1 Å off its site, and two Se have formed a bond of 2.44 Å.", "These energies put the crystal 20 meV per atom above its competing phases of other formulas, which is within the functional's error, so it is taken as level with them, which narrows the chemical potentials' range or fixes them.", "With the Fermi level less than 0.35 eV below the conduction-band bottom its energy is below zero, so it would form until it had pushed the Fermi level back.", "Another form of this crystal is 3 meV per atom lower, so this one may be unstable to a distortion that this supercell can't hold."]}, "run_times": {"this_property": ["Our DFT code, r²SCAN single point, 2 runs (16 atoms): 31 s (36 k-points) and 46 s (96 k-points) on 4 vCPUs (AMD EPYC).", "Our DFT code, r²SCAN single point with band energies (16 atoms, 72 k-points, bands at 93 k-points): 37 s on 16 vCPUs (AMD EPYC).", "Our DFT code, r²SCAN single point with band energies, 2 runs (16 atoms, bands at 4 k-points): 30 s (54 k-points) and 61 s (72 k-points) on 4 vCPUs (AMD EPYC).", "Our DFT code, HSE06 single point (16 atoms, 54 k-points): 2.6 min on 32 vCPUs (AMD EPYC).", "Our DFT code, r²SCAN DFPT Γ-point phonons, permittivity and Born charges with their ground state (16 atoms, 96 k-points, further k-points of its own for the field's response): 5.2 min on 16 vCPUs (AMD EPYC).", "pydefect, finite-size charge corrections, 9 runs: 2 to 3 s each on 4 vCPUs, summing to 19 s.", "Its runs, timed or not, include those on the perfect crystal, and any on an element, but not those behind its hull of competing phases."]}}